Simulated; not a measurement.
{"material": "amorphous SiO₂/largely crystalline HfO₂ with an oxide layer of 75% Sc and 25% Ba", "family": "dipole layers between amorphous silica and largely crystalline hafnia", "design": {"dopant": "Ba", "codopant": "Sc", "share": 75}, "added_cations_1e14_per_cm2": {"Ba": 1.81, "Sc": 5.44}, "method": "Learned potentials made this structure. NEP89 quenched the two films, and PET-MAD relaxed them, and then, with every mass set to 25 u, melted the middle of the stack at 5000 K, held it at 3200 K for 4.5 ps, cooled it to 1400 K in 9 ps and then to 100 K, and relaxed it. r²SCAN at 500 eV (PAW, Γ point, dipole correction) then relaxed it for up to 12 steps, towards 0.12 eV/Å. Atoms tagged 0 stayed where the potentials put them, and those tagged 2 moved as one body. The undoped stacks' and crystalline oxides' values were calculated beforehand in the DFT code, with the same PAW files. A threshold shift is the vacuum step of a blank, which is the same stack with a layer of HfO₂, less this stack's.", "check_against_measurements": "This method missed its check: for six elements, differences between mean shifts were 0.32 V off, where 0.25 was allowed and predicting no change gives 0.44. That supports a large change's direction, and not its size. The other quantities are unchecked. No measured shift was compared for Ba. Measured with Sc alone, in other stacks: −0.05 V for a whole film of its oxide, with fixed charge taken out (Adachi et al., ECS Transactions 11(4), 157, 2007).", "limits": "There is no silicon channel, gate metal or fixed charge, and the layer was put at the interface by hand. The potentials have no explicit long-range electrostatics. PET-MAD's energies favour large dipoles more than r²SCAN's do, so it probably exaggerates differences between layers. The slab's free faces can set its gap. The melt's height is fixed by an assumed volume for each oxide, which the added thickness mostly repeats.", "note": "This is one small glass. Its step scatters from glass to glass by 0.6 to 1.2 V, depending on the layer, so only the mean of many is a prediction. A state's shares are as the DFT code divides it among the atoms, and another division would give other shares.", "zero_of_the_shifts": "The blank only adds HfO₂ to HfO₂, which should shift nothing, yet its vacuum step lies 0.26 ± 0.05 V from that of the stack with no layer, for an unknown cause. So the zero of these shifts is unsure by about that much, and those from the blank were mostly more negative than the measured ones.", "threshold_shift_of_all_cells_V": {"mean": -0.555, "standard_error": 0.081, "cells": 128, "mean_from_the_stack_with_no_layer": -0.291}, "r2SCAN": {"vacuum_step_hafnia_less_silica_eV": -1.002, "slab_gap_eV": 3.915, "highest_filled_state_shares": {"O": 0.94, "Si": 0.04, "Hf": 0.01, "Sc": 0.01, "Ba": 0.0}, "lowest_empty_state_shares": {"O": 0.36, "Si": 0.0, "Hf": 0.62, "Sc": 0.01, "Ba": 0.0}, "threshold_shift_V": 0.051, "largest_force_left_eV_per_angstrom": 0.106, "dopants": {"Ba": {"effective_coordination_number": 5.64, "oxygen_bond_angstrom": 2.734, "share_of_its_oxygens_on_Si": 0.77, "share_of_its_oxygens_on_Hf": 0.31}, "Sc": {"effective_coordination_number": 5.08, "oxygen_bond_angstrom": 2.087, "share_of_its_oxygens_on_Si": 0.45, "share_of_its_oxygens_on_Hf": 0.62}}, "Si_O_Si_bridges": 42, "oxygens_on_one_Si": 12, "O_O_bonds": 0}, "structure_from_the_learned_potentials": {"cell_angstrom": [10.5, 10.5, 29.0], "elements": "O O O O Si O O Si O O O Si O O Si O O Si O O O O O O O O O O Si O Si O Si O O Si O Si O O O O Si O Si O O Si O O Si Si Si O O Si O O O O O Si Si O Si Si O Si Si Si O O O O O O O O O O Hf Hf Hf Hf Hf O Hf O O Hf Hf O O O O O O O O Hf O O O Hf Hf O Hf O O Hf Hf O Hf O O Hf O O O O O O Hf O O Hf Hf Hf O O Hf Hf Hf O Hf O O O O O O O O O O Sc Sc O Sc O O Ba O Ba Sc Sc O O O O Sc O O", "tags": "0100001010110000100011001011011001110111011010101010100011111110001101102121212122212111221212222211221212211112222121111221121121112222111112211111111111111111111", "positions_angstrom": [[1.927, 1.31, 7.687], [7.672, 9.088, 12.792], [3.949, 4.829, 5.916], [0.362, 1.265, 5.566], [1.901, 1.433, 6.054], [4.692, 8.739, 5.432], [7.542, 6.388, 12.201], [2.369, 4.428, 6.046], [1.921, 0.876, 12.559], [0.579, 6.617, 7.489], [0.875, 8.972, 12.056], [7.756, 7.511, 13.393], [9.398, 4.539, 7.267], [5.057, 4.369, 8.116], [8.849, 8.543, 6.111], [2.846, 0.21, 5.54], [0.027, 8.019, 9.826], [0.757, 1.27, 8.803], [10.086, 7.746, 5.39], [2.122, 8.178, 5.91], [9.244, 0.627, 11.881], [8.843, 4.279, 10.892], [7.41, 8.107, 5.478], [7.438, 3.297, 8.492], [5.657, 2.599, 10.091], [5.612, 6.641, 6.725], [4.779, 8.09, 9.801], [3.191, 9.605, 11.109], [5.364, 5.053, 6.685], [0.584, 3.428, 11.981], [8.029, 3.278, 14.964], [6.166, 9.104, 7.55], [8.04, 3.655, 7.015], [3.654, 2.925, 13.621], [0.318, 5.122, 9.608], [9.006, 8.062, 9.297], [9.86, 1.13, 7.999], [1.732, 10.217, 11.382], [9.098, 3.237, 13.795], [0.364, 2.645, 9.584], [2.357, 2.89, 5.492], [8.232, 9.264, 10.135], [7.896, 5.589, 10.809], [6.804, 4.389, 6.204], [3.476, 1.479, 13.022], [1.598, 4.3, 7.501], [4.204, 1.378, 11.579], [5.981, 8.136, 6.242], [6.641, 0.489, 11.587], [1.528, 5.65, 5.291], [5.432, 1.115, 10.619], [9.491, 1.085, 6.411], [6.123, 3.852, 9.245], [8.904, 10.156, 5.96], [3.611, 9.394, 7.738], [0.962, 7.053, 5.972], [2.404, 7.177, 10.757], [0.14, 6.398, 12.035], [8.294, 6.657, 9.673], [1.125, 0.217, 9.977], [6.419, 5.01, 10.359], [8.094, 10.117, 11.506], [3.733, 8.066, 11.092], [8.875, 8.168, 7.685], [4.966, 9.235, 8.628], [0.256, 5.11, 8.005], [4.312, 7.727, 12.569], [10.429, 3.863, 10.593], [3.306, 9.262, 6.138], [0.83, 7.476, 11.151], [5.258, 0.138, 9.377], [8.444, 2.309, 6.191], [2.491, 6.597, 23.647], [7.0, 1.962, 14.703], [2.487, 1.348, 23.65], [2.633, 7.525, 18.633], [5.989, 9.037, 23.706], [2.532, 0.328, 20.113], [4.236, 1.387, 21.696], [0.306, 2.711, 18.689], [9.49, 5.226, 22.176], [4.24, 2.641, 23.28], [0.74, 7.889, 23.277], [9.483, 4.088, 18.15], [7.738, 7.89, 23.277], [1.93, 9.705, 15.553], [0.81, 6.964, 19.655], [9.417, 0.239, 19.99], [7.738, 1.39, 21.695], [0.74, 2.639, 23.278], [9.333, 9.115, 17.98], [2.49, 9.038, 23.709], [10.087, 8.241, 16.367], [0.741, 4.111, 21.889], [0.735, 1.389, 21.694], [2.49, 3.789, 23.707], [9.488, 6.594, 23.648], [7.737, 6.64, 21.693], [8.616, 2.879, 16.451], [0.801, 0.902, 15.981], [5.988, 6.596, 23.648], [9.49, 3.785, 23.701], [2.344, 5.558, 20.088], [2.492, 10.476, 22.181], [0.272, 8.587, 14.544], [5.989, 1.348, 23.65], [5.989, 5.226, 22.177], [0.77, 9.189, 18.725], [9.924, 5.408, 19.687], [7.494, 6.754, 19.356], [4.272, 1.117, 19.47], [7.739, 9.363, 21.89], [5.989, 10.476, 22.18], [9.49, 9.034, 23.701], [5.99, 3.788, 23.704], [7.664, 1.209, 19.592], [4.237, 6.638, 21.691], [4.251, 8.303, 16.214], [5.71, 7.727, 19.069], [4.442, 10.123, 18.062], [6.041, 5.307, 20.064], [4.239, 4.111, 21.89], [4.239, 7.888, 23.278], [10.186, 0.025, 14.453], [2.012, 0.826, 17.641], [7.74, 2.641, 23.278], [5.851, 8.91, 17.278], [6.026, 3.899, 18.472], [4.239, 9.361, 21.891], [7.51, 10.166, 18.15], [0.761, 0.897, 19.294], [4.112, 6.315, 19.345], [9.491, 10.476, 22.178], [0.743, 9.362, 21.891], [2.49, 5.226, 22.177], [7.739, 4.112, 21.889], [5.967, 0.336, 20.16], [7.676, 7.768, 17.432], [4.693, 5.256, 17.806], [9.9, 5.304, 16.583], [9.188, 7.281, 14.142], [9.49, 1.344, 23.65], [0.738, 6.637, 21.693], [1.91, 7.459, 14.317], [9.273, 7.804, 19.549], [6.259, 0.267, 13.905], [2.639, 9.284, 17.533], [4.466, 3.022, 19.338], [10.38, 1.832, 13.125], [6.336, 1.908, 17.875], [9.719, 0.551, 17.249], [5.219, 5.152, 13.521], [0.979, 2.384, 14.802], [0.793, 4.96, 14.088], [3.478, 8.643, 14.423], [8.277, 6.337, 16.039], [7.615, 5.301, 17.95], [7.259, 4.687, 15.091], [6.585, 10.019, 15.661], [6.696, 7.258, 14.559], [7.622, 1.066, 16.586], [7.978, 3.144, 19.296], [4.226, 0.219, 13.869]]}, "structure_after_r2SCAN": {"cell_angstrom": [10.5, 10.5, 29.0], "elements": "O O O O Si O O Si O O O Si O O Si O O Si O O O O O O O O O O Si O Si O Si O O Si O Si O O O O Si O Si O O Si O O Si Si Si O O Si O O O O O Si Si O Si Si O Si Si Si O O O O O O O O O O Hf Hf Hf Hf Hf O Hf O O Hf Hf O O O O O O O O Hf O O O Hf Hf O Hf O O Hf Hf O Hf O O Hf O O O O O O Hf O O Hf Hf Hf O O Hf Hf Hf O Hf O O O O O O O O O O Sc Sc O Sc O O Ba O Ba Sc Sc O O O O Sc O O", "tags": "0100001010110000100011001011011001110111011010101010100011111110001101102121212122212111221212222211221212211112222121111221121121112222111112211111111111111111111", "positions_angstrom": [[1.927, 1.31, 7.687], [7.542, 9.028, 12.697], [3.949, 4.829, 5.916], [0.362, 1.265, 5.566], [1.901, 1.433, 6.054], [4.692, 8.739, 5.432], [7.498, 6.356, 12.103], [2.369, 4.428, 6.046], [1.828, 0.846, 12.462], [0.579, 6.617, 7.489], [0.851, 8.922, 12.012], [7.623, 7.458, 13.302], [9.398, 4.539, 7.267], [5.057, 4.369, 8.116], [8.849, 8.543, 6.111], [2.846, 0.21, 5.54], [-0.041, 8.002, 9.819], [0.757, 1.27, 8.803], [10.086, 7.746, 5.39], [2.122, 8.178, 5.91], [9.19, 0.53, 11.73], [8.835, 4.237, 10.828], [7.41, 8.107, 5.478], [7.438, 3.297, 8.492], [5.601, 2.593, 10.068], [5.612, 6.641, 6.725], [4.765, 8.067, 9.761], [3.145, 9.566, 11.05], [5.364, 5.053, 6.685], [0.572, 3.406, 11.955], [7.858, 3.12, 14.718], [6.166, 9.104, 7.55], [8.04, 3.655, 7.015], [3.512, 2.884, 13.56], [0.336, 5.124, 9.605], [8.948, 8.009, 9.278], [9.86, 1.13, 7.999], [1.681, 10.167, 11.323], [8.954, 3.164, 13.578], [0.393, 2.646, 9.569], [2.357, 2.89, 5.492], [8.095, 9.171, 10.072], [7.883, 5.54, 10.752], [6.804, 4.389, 6.204], [3.353, 1.439, 12.968], [1.598, 4.3, 7.501], [4.146, 1.355, 11.549], [5.981, 8.136, 6.242], [6.573, 0.449, 11.51], [1.528, 5.65, 5.291], [5.368, 1.114, 10.58], [9.491, 1.085, 6.411], [6.111, 3.829, 9.228], [8.904, 10.156, 5.96], [3.611, 9.394, 7.738], [0.962, 7.053, 5.972], [2.345, 7.143, 10.671], [0.068, 6.385, 12.017], [8.277, 6.569, 9.581], [1.082, 0.167, 9.926], [6.394, 4.965, 10.352], [8.002, 10.052, 11.424], [3.677, 8.026, 11.008], [8.875, 8.168, 7.685], [4.966, 9.235, 8.628], [0.256, 5.11, 8.005], [4.259, 7.668, 12.469], [10.431, 3.856, 10.572], [3.306, 9.262, 6.138], [0.78, 7.431, 11.113], [5.208, 0.157, 9.331], [8.444, 2.309, 6.191], [2.214, 6.425, 23.337], [6.885, 1.785, 14.433], [2.21, 1.176, 23.34], [2.408, 7.345, 18.347], [5.712, 8.865, 23.396], [2.267, 0.12, 19.838], [3.959, 1.215, 21.386], [0.091, 2.576, 18.455], [9.213, 5.054, 21.866], [3.962, 2.468, 22.97], [0.464, 7.717, 22.968], [9.238, 3.909, 17.905], [7.461, 7.718, 22.967], [1.805, 9.64, 15.32], [0.562, 6.814, 19.365], [9.139, 0.06, 19.71], [7.462, 1.218, 21.385], [0.463, 2.467, 22.968], [9.137, 8.956, 17.787], [2.213, 8.866, 23.399], [10.067, 8.179, 16.226], [0.464, 3.939, 21.58], [0.458, 1.216, 21.384], [2.213, 3.617, 23.397], [9.211, 6.422, 23.338], [7.46, 6.467, 21.383], [8.475, 2.708, 16.189], [0.643, 0.791, 15.815], [5.711, 6.424, 23.338], [9.213, 3.613, 23.391], [2.076, 5.38, 19.776], [2.215, 10.304, 21.871], [0.158, 8.491, 14.384], [5.712, 1.175, 23.34], [5.712, 5.054, 21.867], [0.562, 9.011, 18.565], [9.602, 5.242, 19.446], [7.272, 6.552, 19.089], [3.972, 0.934, 19.167], [7.462, 9.191, 21.58], [5.712, 10.304, 21.87], [9.213, 8.862, 23.391], [5.713, 3.616, 23.394], [7.388, 1.052, 19.293], [3.96, 6.465, 21.381], [4.066, 8.118, 16.002], [5.489, 7.519, 18.771], [4.241, 9.937, 17.793], [5.776, 5.113, 19.746], [3.962, 3.938, 21.58], [3.962, 7.716, 22.968], [10.03, -0.054, 14.293], [1.851, 0.682, 17.464], [7.463, 2.468, 22.968], [5.675, 8.74, 17.031], [5.761, 3.714, 18.126], [3.962, 9.189, 21.581], [7.298, 10.004, 17.872], [0.49, 0.751, 19.058], [3.862, 6.112, 19.032], [9.214, 10.304, 21.868], [0.466, 9.19, 21.581], [2.213, 5.053, 21.868], [7.462, 3.94, 21.579], [5.694, 0.184, 19.844], [7.52, 7.607, 17.194], [4.421, 5.061, 17.478], [9.683, 5.187, 16.399], [9.028, 7.233, 14.074], [9.213, 1.172, 23.34], [0.461, 6.465, 21.383], [1.786, 7.343, 14.179], [9.041, 7.634, 19.327], [6.077, 0.126, 13.704], [2.433, 9.112, 17.312], [4.24, 2.83, 19.021], [10.268, 1.774, 12.995], [6.162, 1.754, 17.518], [9.571, 0.414, 17.102], [5.05, 5.072, 13.286], [0.826, 2.301, 14.69], [0.71, 4.876, 14.11], [3.326, 8.547, 14.248], [7.99, 6.116, 15.829], [7.355, 5.126, 17.646], [7.022, 4.486, 14.873], [6.43, 9.842, 15.417], [6.527, 7.122, 14.412], [7.497, 0.878, 16.312], [7.723, 2.985, 19.014], [4.056, 0.15, 13.779]]}, "run_times": ["melt and quench of 2 cells with the learned potential PET-MAD, 64 runs (163 atoms): 2,089 to 5,390 s each on 4 vCPUs (AMD EPYC, Intel Xeon).", "r²SCAN relaxation, 128 runs (163 atoms): 116 to 1,160 s each on 16 vCPUs (AMD EPYC, Intel Xeon).", "HSE06 single point, 4 runs (163 atoms): 442 to 1,558 s each on 16 vCPUs (AMD EPYC, Intel Xeon)."]}